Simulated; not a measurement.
{"formula": "Mg4ZnSe5", "space_group": "R3m", "property": "dielectric response", "method": {"name": "r²SCAN perturbation theory for the field, and r²SCAN+rVV10 finite displacements for the vibrations, at 0 K", "program": "dft", "known_error": "In our tests against measurements, in r²SCAN, electronic permittivities of main-group and closed-shell compounds were typically 4% too high (65 crystals), and static ones under 20 were 4% off (85, mostly measured at room temperature)."}, "notes": ["The indices and the reflectance, at normal incidence, hold well below the gap and above the vibrations, and the polarisability is by Clausius and Mossotti's relation. A single permittivity is a mean over directions, and the single index and the reflectance follow from the mean electronic permittivity. The principal indices are listed lowest first, and the birefringence is their spread.", "Tensors have x along a and y in the plane of a and b, and a Born tensor is that of the atom at its site's listed position, with a row for each direction of the field. An element's sites are numbered in the structure's order.", "The listed frequencies are harmonic, at Γ and transverse, with each degenerate set given once. Stability away from Γ wasn't calculated.", "The static permittivity is for a cell that keeps its shape, so it leaves out any part from a piezoelectric strain.", "The remaining notes are on the crystal's structure and ground state.", "The gap in r²SCAN+rVV10 is typically 20 to 30% too narrow, by our tests."], "values": {"static_permittivity": 7.22, "electronic_permittivity": 4.64, "ionic_permittivity": 2.58, "refractive_index": 2.15, "principal_refractive_indices": [2.132, 2.164, 2.164], "birefringence": 0.032, "reflectance_below_the_gap": 0.134, "electronic_polarisability_Å3_per_formula_unit": 33.1, "static_permittivity_tensor": [[7.34, 0, 0], [0, 7.34, 0], [0, 0, 6.98]], "electronic_permittivity_tensor": [[4.68, 0, 0], [0, 4.68, 0], [0, 0, 4.55]], "born_charges_e": [{"site": "Mg1", "mean": 1.92, "tensor": [[1.87, 0, 0], [0, 1.87, 0], [0, 0, 2.02]]}, {"site": "Mg2", "mean": 1.88, "tensor": [[1.84, 0, 0], [0, 1.84, 0], [0, 0, 1.95]]}, {"site": "Mg3", "mean": 1.89, "tensor": [[1.87, 0, 0], [0, 1.87, 0], [0, 0, 1.93]]}, {"site": "Mg4", "mean": 1.92, "tensor": [[1.87, 0, 0], [0, 1.87, 0], [0, 0, 2.02]]}, {"site": "Zn", "mean": 2.02, "tensor": [[2.21, 0, 0], [0, 2.21, 0], [0, 0, 1.64]]}, {"site": "Se1", "mean": -2.02, "tensor": [[-2.22, 0, 0], [0, -2.22, 0], [0, 0, -1.6]]}, {"site": "Se2", "mean": -1.92, "tensor": [[-1.88, 0, 0], [0, -1.88, 0], [0, 0, -2.02]]}, {"site": "Se3", "mean": -1.92, "tensor": [[-1.87, 0, 0], [0, -1.87, 0], [0, 0, -2.02]]}, {"site": "Se4", "mean": -1.84, "tensor": [[-1.81, 0, 0], [0, -1.81, 0], [0, 0, -1.89]]}, {"site": "Se5", "mean": -1.92, "tensor": [[-1.87, 0, 0], [0, -1.87, 0], [0, 0, -2.03]]}], "infrared_active_frequencies_cm-1": [33, 38, 52, 55, 89, 100, 157, 167, 178, 220, 280, 281, 282, 289, 289, 319, 331, 339], "permittivity_that_each_adds": [0.01, 0.0, 0.01, 0.0, 0.0, 0.0, 0.01, 0.0, 0.54, 0.22, 0.02, 0.17, 0.63, 0.38, 0.57, 0.0, 0.01, 0.0], "other_optical_frequencies_cm-1": [], "highest_polar_longitudinal_frequency_cm-1": 348}, "structure": {"cell": {"a": 4.146, "c": 50.966}, "sites": [["Mg", "3a", 0, 0, 0], ["Mg", "3a", 0, 0, 0.1979], ["Mg", "3a", 0, 0, 0.4011], ["Mg", "3a", 0, 0, 0.5989], ["Zn", "3a", 0, 0, 0.7994], ["Se", "3a", 0, 0, 0.1475], ["Se", "3a", 0, 0, 0.3508], ["Se", "3a", 0, 0, 0.5486], ["Se", "3a", 0, 0, 0.7514], ["Se", "3a", 0, 0, 0.9497]], "relaxed_in": "r²SCAN+rVV10", "starting_structure": "a calculated one from the Alexandria database"}, "ground_state": {"method": "r²SCAN+rVV10", "program": "dft", "energy_above_hull_meV_per_atom": 30, "magnetic_order": "none"}, "notes_on_the_results": {"notes": ["Of the 2.58 that the ions add to the mean permittivity, 0.63 comes from the vibration at 282 cm⁻¹ (kinetic energy 77% Mg and 23% Se), 0.57 from that at 289 cm⁻¹ (79% Mg and 19% Se) and 0.54 from that at 178 cm⁻¹ (51% Zn and 49% Se). The polar vibrations' mean frequency, weighted by what each adds and taken over inverse squares, is 242 cm⁻¹. That leaves out those under 178 cm⁻¹, which together add only 0.04.", "The lowest optical vibration's kinetic energy is 67% Se, 19% Zn and 14% Mg, and the highest one's 81% Mg and 19% Se."]}, "run_times": {"this_property": ["r²SCAN+rVV10 finite-difference Γ-point phonons with their ground state (10 atoms, 100 k-points): 72 s on 16 vCPUs (AMD EPYC).", "r²SCAN DFPT permittivity and Born charges with their ground state (10 atoms, 100 k-points, 100-point k-mesh for the density and further k-points of its own for the field's response): 2.4 min on 4 vCPUs (Intel Xeon Platinum 8488C).", "Together these used 29 vCPU-minutes."]}}